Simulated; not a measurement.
{"formula": "CsZnAmTe3", "space_group": "Cmcm", "property": "altermagnetism and spin splitting", "method": {"name": "r²SCAN+rVV10", "program": "dft", "known_error": "Its classing of a given order agreed with a second analysis for all 137 antiferromagnets in our tests, so it is as sure as the calculated order and structure."}, "notes": ["The values leave out spin–orbit coupling.", "The remaining notes are on the crystal's structure and ground state.", "Nearly all the compounds of Am from which the hull is built are copies of like elements' compounds, so a missing competing phase is likelier than usual.", "A partly filled 5f shell has several states in r²SCAN, and a calculation can end in one that is up to 0.1 eV per atom above the lowest, with another gap and another ranking of the magnetic orders. In our tests, r²SCAN's volumes for metals with moments on americium ran from 4 to 15% too large. In our tests against measurement, r²SCAN bound trivalent americium too weakly, by about 0.8 eV for each Am atom, and tetravalent by 0.4. So it can make americium divalent where it really isn't.", "The moments on americium are the spins alone, without the orbital moment. In trivalent americium, the usual kind, the orbital moment cancels the spin, so americium may really have no moment.", "DFT can miss strong correlation in the 5f bands of americium, so the real states at the Fermi level may be quite different.", "r²SCAN+rVV10 can give a metal moments that are too large, or that the real one lacks, and can choose the wrong order."], "caution": "The crystal's structure or ground state is in some doubt; see the notes after the results.", "values": {"is_altermagnet": false, "largest_spin_moment_within_a_sphere_μB": 6.22, "best_other_order_less_best_altermagnet_meV_per_magnetic_atom": -32}, "structure": {"cell": {"a": 4.45, "b": 16.568, "c": 11.908}, "sites": [["Cs", "4c", 0, 0.2581, 0.25], ["Zn", "4c", 0, 0.5408, 0.25], ["Am", "4a", 0, 0, 0], ["Te", "4c", 0, 0.9435, 0.25], ["Te", "8f", 0, 0.3749, 0.5617]], "relaxed_in": "r²SCAN+rVV10", "starting_structure": "a guess, made by putting other elements into another crystal's structure, with its cell estimated from like compounds, by learned potentials and a fit to DFT's volumes"}, "ground_state": {"method": "r²SCAN+rVV10", "program": "dft", "energy_above_hull_meV_per_atom": 2, "magnetic_order": "antiferromagnetic", "kind_of_order_is_decided_in_this_method": false}, "notes_on_the_results": {"notes": ["In the calculated order, spins are parallel out to 7.43 Å, and opposed in all of the Am–Am pairs at 8.58 Å and in none at 8.90 Å. The real crystal's pattern can be another.", "It isn't an altermagnet, since a translation takes one spin's atoms to the other's, which makes the two spins' bands the same at every k-point. Of the orders that were searched, the best altermagnet lies 32 meV per Am higher. That compares the best order of each sort on the structure and k-points of the search's rougher runs, and so leaves out what each gains by relaxing.", "The remaining notes are on the crystal's structure and ground state.", "The magnetic order is undecided, since the lowest states are too close to rank with confidence.", "Spin–orbit coupling takes the ground state's density of states at the Fermi level from 0.41 to 0.51 per eV per atom."]}}